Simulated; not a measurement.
{"formula": "In7GeIrO8", "space_group": "F-43m", "property": "Pockels effect", "method": {"name": "r²SCAN perturbation theory for χ⁽²⁾, the Raman tensors, the Born charges and the vibrations at Γ, in a clamped cell at 0 K and at low optical frequency", "program": "The DFT code, with our own scripts for combining those by Veithen, Gonze and Ghosez's formula", "known_error": "In our tests on three crystals whose gaps in r²SCAN are under 1.5 eV, CdSe's r was 0.9 times the measured one, GaAs's 1.4 times, and CuCl's had the wrong sign."}, "notes": ["r is in Voigt's notation, with x, y and z along a, b and c. Symmetry gives the entries that aren't listed, and all change sign in the inverted crystal.", "Each largest value is over all polarisations of the light and directions of the field. The field's sense, which isn't given, is the one that makes r positive, and its parts' signs follow that.", "A field E changes the refractive index n by −n³rE/2.", "A direction in square brackets is a lattice vector's.", "The values leave out spin–orbit coupling.", "The remaining notes are on the crystal's structure and ground state.", "The gap of an oxide of Zn, Cd, In or tetravalent Sn in r²SCAN is often half the real one."], "values": {"largest_r_pm_per_V": 6.28, "largest_n3r_pm_per_V": 113, "largest_n3r_over_the_permittivity_along_the_field_pm_per_V": 6.85, "of_the_largest_r": {"light_polarised": "along [111]", "field": "along [111]", "electrons_part_pm_per_V": 4.71, "ions_part_pm_per_V": 1.57, "clamped_permittivity_along_the_field": 16.5, "vibrations_that_give_most": [{"frequency_cm-1": 84, "part_pm_per_V": 0.98, "kinetic_energy": "86% on In"}, {"frequency_cm-1": 187, "part_pm_per_V": 0.89, "kinetic_energy": "48% on Ge, 30% on O and 22% on In"}, {"frequency_cm-1": 401, "part_pm_per_V": -0.69, "kinetic_energy": "97% on O"}]}, "r_pm_per_V": {"r41": -5.44}, "electrons_parts_pm_per_V": {"r41": -4.08}, "ions_parts_pm_per_V": {"r41": -1.36}, "refractive_index": 2.621}, "structure": {"cell": {"a": 10.162}, "sites": [["In", "4a", 0, 0, 0], ["In", "24g", 0.5007, 0.25, 0.25], ["Ge", "4b", 0.5, 0.5, 0.5], ["Ir", "4c", 0.25, 0.25, 0.25], ["O", "16e", 0.6011, 0.6011, 0.6011], ["O", "16e", 0.8796, 0.8796, 0.8796]], "relaxed_in": "r²SCAN", "starting_structure": "a calculated one from the Materials Project"}, "ground_state": {"method": "r²SCAN", "program": "dft", "energy_above_hull_meV_per_atom": 0, "magnetic_order": "none"}, "notes_on_the_results": {"notes": ["The electrons' response keeps r²SCAN's own gap, which is about 0.8 eV on its k-mesh, though a mesh can miss the band edges. The cell is clamped, as above its acoustic resonances, so the part that a piezoelectric strain adds is left out.", "The product n³r is largest for about the same light and field as r.", "The ratio of n³r to the clamped permittivity along the field is largest for about the same light and field as r."]}, "run_times": {"this_property": ["r²SCAN DFPT Raman tensors and χ⁽²⁾ with their ground state (17 atoms, 4×4×4 k-mesh, 8×8×8 k-mesh for the density and further k-points of its own for the field's response): 8.4 min on 16 vCPUs (AMD EPYC).", "r²SCAN DFPT Γ-point phonons, permittivity and Born charges with their ground state (17 atoms, 5×5×5 k-mesh, further k-points of its own for the field's response): 2.2 min on 16 vCPUs (AMD EPYC).", "Together these used 2.9 vCPU-hours."]}}